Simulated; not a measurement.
{"formula": "La6Al2GeS14", "space_group": "P3", "property": "Seebeck coefficient against doping and temperature", "of": {"carriers": "electrons"}, "method": {"name": "Boltzmann equation at a constant relaxation time, on r²SCAN's bands with spin–orbit coupling", "program": "The DFT code and BoltzTraP2 26.3.1", "known_error": "In our only tests with gaps over 1 eV in r²SCAN, on three oxides and TiCoSb, whose gaps reach 2.2 eV, it fell short of all 14 measured coefficients, typically by a third. Our checks add no k-points between the lines that a note describes, so a value can occasionally be off by several times what they show, above all where many bands cross near an edge, as in a supercell."}, "notes": ["Each mass is that of one parabolic band with as many electrons and the same conductivity or Seebeck coefficient.", "The values without an axis are for grains of all orientations side by side.", "While one sign of carrier conducts, the coefficient depends on how the relaxation time changes with energy, and not on its length. The second set of values has scattering in proportion to the density of states, which in doped crystals missed measurements by more, nearly always falling short, and sometimes had the wrong sign.", "The highest power factor is sought among the dopings of 10¹⁷ to 10²¹ per cm³ that give the coefficient the carriers' own sign, and leave the Fermi level within 0.5 eV of the gap.", "Doping only moves the Fermi level in the static crystal's bands, which is crude at 10²¹ per cm³. Phonon drag and polarons are left out, and whether the crystal can be so doped or so heated isn't calculated.", "The remaining notes are on the crystal's structure and ground state.", "The gap in r²SCAN is typically 20 to 30% too narrow, by our tests."], "values": {"net_doping_per_cm3": [1e+18, 1e+19, 1e+20, 1e+21], "seebeck_coefficient_microvolt_per_K": {"300 K": [-678, -479, -281, -83], "600 K": [-718, -520, -320, -113], "900 K": [-737, -538, -339, -133]}, "seebeck_coefficient_with_scattering_by_density_of_states_microvolt_per_K": {"300 K": [-671, -473, -279, -94], "600 K": [-724, -526, -327, -121], "900 K": [-747, -549, -350, -146]}, "seebeck_coefficient_by_axis_microvolt_per_K": {"a": {"300 K": [-678, -480, -283, -92], "600 K": [-732, -533, -334, -133], "900 K": [-754, -555, -356, -152]}, "c": {"300 K": [-678, -479, -280, -79], "600 K": [-713, -514, -314, -104], "900 K": [-729, -531, -331, -123]}}, "conductivity_over_relaxation_time_1e18_per_ohm_m_s": {"300 K": [0.011, 0.11, 1.1, 10], "600 K": [0.0099, 0.099, 0.98, 8.8], "900 K": [0.0085, 0.085, 0.84, 7.5]}, "conductivity_over_relaxation_time_by_axis_1e18_per_ohm_m_s": {"a": {"300 K": [0.0047, 0.047, 0.46, 4.3], "600 K": [0.0043, 0.043, 0.43, 4.1], "900 K": [0.004, 0.04, 0.39, 3.7]}, "c": {"300 K": [0.025, 0.25, 2.5, 22], "600 K": [0.021, 0.21, 2.1, 18], "900 K": [0.018, 0.18, 1.7, 15]}}, "fermi_level_above_the_conduction_band_bottom_eV": {"300 K": [-0.15, -0.09, -0.02, 0.07], "600 K": [-0.34, -0.22, -0.1, 0.06], "900 K": [-0.54, -0.36, -0.18, 0.03]}, "conductivity_mass_in_electron_masses": {"300 K": [2.5, 2.5, 2.5, 2.8], "600 K": [2.8, 2.8, 2.9, 3.2], "900 K": [3.3, 3.3, 3.3, 3.8]}, "seebeck_mass_in_electron_masses": {"300 K": [4.2, 4.2, 4.1, 2.9], "600 K": [2.8, 2.8, 2.8, 2.1], "900 K": [2.2, 2.2, 2.2, 1.7]}, "highest_power_factor_over_relaxation_time_1e10_W_per_m_K2_s": {"300 K": 11, "600 K": 15, "900 K": 16}, "doping_at_that_power_factor_per_cm3": {"300 K": 3e+20, "600 K": 4e+20, "900 K": 5e+20}, "seebeck_coefficient_at_that_power_factor_microvolt_per_K": {"300 K": -178, "600 K": -191, "900 K": -193}, "gap_of_these_bands_eV": 2.4}, "structure": {"cell": {"a": 10.289, "c": 5.936}, "sites": [["La", "3d", 0.102, 0.2993, 0], ["La", "3d", 0.4598, 0.4321, 0.5129], ["Al", "1a", 0, 0, 0.586], ["Al", "1b", "1/3", "2/3", 0.7409], ["Ge", "1c", "2/3", "1/3", 0.0893], ["S", "1a", 0, 0, 0.2146], ["S", "1c", "2/3", "1/3", 0.7216], ["S", "3d", 0.1026, 0.5805, 0.9676], ["S", "3d", 0.1825, 0.4351, 0.512], ["S", "3d", 0.231, 0.1462, 0.7311], ["S", "3d", 0.4407, 0.1857, 0.2361]], "relaxed_in": "r²SCAN", "starting_structure": "a guess, made by putting other elements into another crystal's structure, and relaxing or resizing it with learned potentials"}, "ground_state": {"method": "r²SCAN", "program": "dft", "energy_above_hull_meV_per_atom": 1, "magnetic_order": "none"}, "notes_on_the_results": {"notes": ["The bands have a gap of 2.40 eV, against a gap of 2.42 eV without spin–orbit coupling. r²SCAN puts empty f bands too low and filled ones too high, so these results would be unreliable if the narrow f bands of La lay near a band edge, which this calculation doesn't tell.", "Within 0.3 eV of their bottom, the conduction bands have minima at a point near k = (0.67, −0.33, 0.02) (2 valleys), at L (one valley, 0.01 eV higher) and at a point near k = (0.67, −0.33, 0.2) (2 valleys, 0.21 eV higher). Here k is in the reciprocal axes of the conventional cell. Valleys with a barrier of under 15 meV between them count as one. Where two bands cross, the interpolation can make the crossing look like a valley.", "The sums count the calculated bands' states within 1.2 eV of the band edges, with BoltzTraP2's limit on the Fermi function's argument (fd._FD_XMAX) set to 60. For the second set, our script finds the mean squared velocity at each energy in bins of 0.005 meV, on up to eight randomly shifted k-meshes.", "BoltzTraP2 interpolated the bands from 590 k-points that symmetry leaves distinct, and misses further points near the edges by about 1 meV. The crystal's lattice planes lie up to 8.9 Å apart, so each k-point near a band edge was put on a line of 16 across the zone, at right angles to those planes. As a check, the sums were repeated with lines of half as many, with other random shifts. That changes the given tables of Seebeck coefficients and conductivities by 1% or less, with a coefficient's size taken as at least 86 μV/K and at most 500."]}, "run_times": {"this_property": ["r²SCAN+SOC single point with band energies, 3 runs (23 atoms, 24 k-points): from 31 s (bands at 22 k-points) to 1.9 min (bands at 127 k-points) on 16 vCPUs (AMD EPYC), summing to 3.0 min.", "r²SCAN+SOC single point with band energies, 3 runs (23 atoms, 24 k-points, bands at 155 k-points): 4.3 to 9.4 min each on 16 vCPUs (Intel Xeon), summing to 18 min.", "BoltzTraP2, band interpolation and Boltzmann transport, 2 runs (23 atoms, 68 bands): 39 s (590 irreducible k-points) and 92 s (246 irreducible k-points) on 4 vCPUs (AMD EPYC).", "BoltzTraP2, band interpolation and search for valleys (23 atoms, 68 bands, 131 irreducible k-points): 2 s on 4 vCPUs (Intel Xeon).", "Together these used 5.8 vCPU-hours."]}}